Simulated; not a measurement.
{"subject": "A step of wet etching: the Sn–O bond of Sn(OH)₃–OGa(OH)₂(H₂O), attacked in water by HCl, with 3 further water molecules", "context": "The cluster is a free molecule that stands for one site of an oxide of In, Ga, Zn or Sn, such as IGZO or ITO, with no lattice to hold it. A metal starts with at most four neighbours here, fewer than it has in many solids, and so may react far more easily than its film. Its levels include its uptake of water, which is taken to be fast, so they aren't like for like with a nonmetal's. It can take up only the case's own few waters, which it shares with any second metal, so it may still have too few. The etchant is met in hydrochloric acid and the SC-2 clean. Clusters and etchants are crossed systematically, so this needn't be a workable etch, and one step's rate isn't a film's etch rate.", "cluster_smiles": "[OH][Ga]([OH])(<-[OH2])[O:2][Sn:1]([OH])([OH])[OH]", "etchant_smiles": "[ClH:3]", "numbered_atoms": "1 is the centre, 2 leaves it, and 3 or an atom like it attacks. Protons on N, O, S and halogens are free to move, so the names are of the starting forms.", "total_charge": 0, "method": {"search": "A learned potential (OrbMol-v2), with a correction for the solvent that we fitted to DFT, searched at random for the complexes, intermediates and saddles, with protons passing directly or by way of the other molecules. It kept only paths on which the named etchant breaks the named bond, though a water may bind the centre too, and which leave the cluster's other bonds whole. So an attack by another of the molecules, on another bond or on a capping group may be faster. It also left out structures with a further bridge to a metal, which can be much lower. Most of that search ran on a quicker network that we taught to copy the potential, which then refined the lowest. A second search tried more of the waters on each metal, and other ways of sharing them and their protons, at the minima and saddles of the likelier paths, and a third did so again at those that then seemed to decide the barrier. DFT converged those that seemed clearly lower, and ωB97M-V chose among them. B3LYP-D4 binds each of a metal's ligands about 10 kJ/mol more weakly than ωB97M-V. That, and its liking for H₃O⁺, were then allowed for in choosing those forms, the paths and the side wells. All structures are closed shells, so no path by way of radicals, or of the solid's own electrons and holes, was searched.", "structures_and_vibrations": "B3LYP-D4 in PySCF, in a C-PCM continuum of water with SMD's radii (but at least 2 Å for metals), then converged the lowest candidates, followed each saddle downhill to both its ends by relaxations in short steps, and gave the vibrations, by differences of its forces. Its basis is def2-SVP on H to F, and def2-TZVP on heavier atoms without the main groups' f functions, with diffuse functions on N, chalcogens and halogens. Every structure, vibration and energy here is from DFT or beyond. ", "energies": "Final energies are single points by PySCF, in the def2-TZVPD basis with density fitting, in SMD's continuum of water at 25 °C, with SMD18's radii for Br and I and at least 2 Å for each metal. Elements past Kr have def2's scalar-relativistic core potentials, and there is no other relativity, no spin–orbit coupling and no counterpoise correction. The second continuum is C-PCM, with 1.2 times the van der Waals radii (1.32 Å for H, and at least 2.4 Å for metals) and no surface tensions. The values in a vacuum are on the same structures. There most ions with two or more negative charges don't bind their last electrons, which only the basis holds in. CCSD(T) is a composite estimate of its basis limit in a vacuum, with ωB97M-V's solvation energy added: Hartree–Fock in quadruple zeta, MP2's correlation extrapolated from triple and quadruple zeta (both by PySCF), and Psi4's DLPNO-CCSD(T) less its local MP2 in triple zeta, with its normal cut-offs, but for a tight one on pairs and looser ones on triples. The bases are jun-cc-pV(n+d)Z for H, B to F and Al to Cl, cc-pwCVnZ for the d block, and aug-cc-pwCVnZ less its highest diffuse shell for the heavier p block, with core potentials from Cu on. The d block's outer cores and the heavier p block's d shells are correlated, and other cores are frozen. On 14 small reactions of ours, the local approximation was 0.014 eV (0.6% of their mean size) from canonical CCSD(T) on average, and at most 0.04 eV (3%), and bound every complex a little too weakly.", "charges_and_bond_orders": "Charges, Wiberg's bond orders (both in intrinsic atomic orbitals) and frontier levels are ωB97M-V's in SMD. Atoms are numbered by their lines in that point's own structure, and angles are in degrees.", "free_energies": "A free energy adds to each method's energy the zero-point and thermal terms of a rigid rotor and harmonic oscillator, with Grimme's free-rotor entropy for soft modes, at 1 mol/L. Each state is the lowest arrangement that was found for it, with no symmetry number or entropy of conformers, so values are for one bond. Changes of conformer and of hydrogen bonds, the moves of protons away from an intermediate's centre or within the reactants' and products' complexes, and a metal's uptake of water are all taken to be fast.", "barriers_and_rates": "The barrier is the largest rise in free energy along the path, from the separate reactants, their complex, or any intermediate that is reached before that rise's top. B3LYP-D4, with estimated thermal terms, judges which minima off the path are so reached. But where such a minimum seemed deep enough to raise the barrier, and its way in lay within about 30 kJ/mol of that top, ωB97M-V at 25 °C settles it for all methods. Every method's barrier is along the path that is lowest by ωB97M-V, which needn't be its own lowest. Rates are Eyring's, with no tunnelling or recrossing. The continuum is that of pure water at 25 °C at every temperature, which is a rough stand-in for a hot or concentrated bath, and its own entropy is counted in the energy. Bringing molecules together costs a gas's entropy here, so a barrier from the separate reactants probably grows too fast with temperature, by roughly 15 kJ/mol in 100 K, and these rates give no reliable activation energy."}, "known_errors": "These calculations missed their check against measurements, in every method. On 31 measured rates of molecules in water, ωB97M-V's barriers are 13 kJ/mol (17%) off on average, which is over a hundredfold in rate. It orders 49 of 53 clearly different pairs of molecules' rates rightly, but its differences are about as far off as the measured ones are large. Against 19 etch rates of Si, Ge and their compounds, each taken as one site's barrier, it's 27 kJ/mol (30%) off, and orders only 16 of 21 clear pairs rightly, so it doesn't predict selectivities. Its 22 activation energies are 30 kJ/mol (51%) too low on average. No molecule tested an oxidation, fluoride's attack on Si, or any bond of Si or Ge but Si–O, and nothing tested HfO₂, ZrO₂, a low-k film or any III–V compound but AlN. For metals, ωB97M-V's barriers are 15 kJ/mol (29%) too low on average for eight exchanges on dissolved Al and Ga. Against nine etch rates of metals' oxides they are 44 (54%) too low, and order only 8 of 14 clear pairs rightly. In our own tests, three new searches in place of the one, with an earlier and less thorough way of following them up, moved 102 barriers by 4 kJ/mol (6%) on average, 13 of them by over 10, and by at most 26. Converging and vibrating the structures again in a triple-zeta basis on every atom moved 21 smaller cases' barriers by 1.2 kJ/mol (1.4%) on average, and by at most 4. The forces leave out the grid's response. Adding it, on a finer grid, moved 34 structures' free energies by 0.3 kJ/mol on average (0.4% of a typical barrier), and by at most 3.", "separate_reactants": {"about": "The zero of every level is the cluster alone at 1 mol/L, and the etchant together with its waters at 1 mol/L, each in the continuum. That leaves out the coming together of Cl⁻ and H₃O⁺ from a dilute bath, whose free energy is +22 kJ/mol by ωB97M-V at 1 mol/L, from three waters round each. Its metal has taken up no more water there, so the other levels include any that it then binds.", "cluster": {"centre": "Sn6", "centre's_charge": 2.03, "centre's_neighbours": [{"atoms": "Sn6–O5", "group": "O(Ga), which leaves", "length_ang": 1.947, "bond_order": 0.76, "charge": -1.02, "hydrogen_bonds_accepted": 0}, {"atoms": "Sn6–O7", "group": "OH", "length_ang": 1.979, "bond_order": 0.71, "charge": -0.91, "hydrogen_bonds_accepted": 0, "angle_from_the_leaving_atom": 117}, {"atoms": "Sn6–O8", "group": "OH", "length_ang": 1.977, "bond_order": 0.72, "charge": -0.91, "hydrogen_bonds_accepted": 0, "angle_from_the_leaving_atom": 114}, {"atoms": "Sn6–O9", "group": "OH", "length_ang": 2.014, "bond_order": 0.6, "charge": -0.88, "hydrogen_bonds_accepted": 1, "angle_from_the_leaving_atom": 103}], "highest_filled_eV": -10.922, "lowest_empty_eV": -0.224}, "etchant_with_its_waters": {"molecules": "Cl⁻ + H₃O⁺ + 2 H₂O", "highest_filled_eV": -9.665}}, "mechanism": "binding first: the metal takes a new group, beside its waters or in place of one, and the bond breaks afterwards", "lowest_path_found": [{"point": "the reactants' complex", "molecules": "GaSnH₁₄O₁₀⁺ + Cl⁻", "free_energy_at_25_C_kJ_per_mol": {"ωB97M-V": -94.8, "PBE0-D3(BJ)": -77.1, "r²SCAN-D4": -96.5, "LC-ωPBE-D3(BJ)": -86.1, "ωB97M-V in C-PCM": -106.6}, "energy_without_thermal_terms_by_ωB97M-V_kJ_per_mol": -172.6, "centre": "Sn6", "centre's_charge": 1.97, "centre's_neighbours": [{"atoms": "Sn6–O5", "group": "OH(Ga), which leaves", "length_ang": 2.133, "bond_order": 0.4, "charge": -0.83, "hydrogen_bonds_accepted": 0}, {"atoms": "Sn6–O7", "group": "OH", "length_ang": 2.01, "bond_order": 0.63, "charge": -0.95, "hydrogen_bonds_accepted": 0, "angle_from_the_leaving_atom": 93}, {"atoms": "Sn6–O8", "group": "OH₂", "length_ang": 2.207, "bond_order": 0.35, "charge": -0.73, "hydrogen_bonds_accepted": 0, "angle_from_the_leaving_atom": 85}, {"atoms": "Sn6–O9", "group": "OH", "length_ang": 2.01, "bond_order": 0.64, "charge": -0.94, "hydrogen_bonds_accepted": 0, "angle_from_the_leaving_atom": 169}, {"atoms": "Sn6–O12", "group": "OH₂", "length_ang": 2.252, "bond_order": 0.3, "charge": -0.71, "hydrogen_bonds_accepted": 0, "angle_from_the_leaving_atom": 80}, {"atoms": "Sn6–O13", "group": "OH", "length_ang": 2.039, "bond_order": 0.55, "charge": -0.89, "hydrogen_bonds_accepted": 1, "angle_from_the_leaving_atom": 87}]}, {"point": "saddle 1", "what": "Between the two ends of its descents, Sn6–Cl10 forms.", "unstable_mode_per_cm": "72i", "that_mode_mostly_changes": ["Sn6–Cl10"], "free_energy_at_25_C_kJ_per_mol": {"ωB97M-V": -59.6, "PBE0-D3(BJ)": -34.6, "r²SCAN-D4": -57.5, "LC-ωPBE-D3(BJ)": -44.4, "ωB97M-V in C-PCM": -71.2}, "energy_without_thermal_terms_by_ωB97M-V_kJ_per_mol": -138.2, "centre": "Sn6", "centre's_charge": 1.93, "centre's_neighbours": [{"atoms": "Sn6–O5", "group": "OH(Ga), which leaves", "length_ang": 2.144, "bond_order": 0.39, "charge": -0.83, "hydrogen_bonds_accepted": 0}, {"atoms": "Sn6–O7", "group": "OH", "length_ang": 2.007, "bond_order": 0.65, "charge": -0.93, "hydrogen_bonds_accepted": 0, "angle_from_the_leaving_atom": 88}, {"atoms": "Sn6–O8", "group": "OH", "length_ang": 2.029, "bond_order": 0.57, "charge": -0.9, "hydrogen_bonds_accepted": 1, "angle_from_the_leaving_atom": 83}, {"atoms": "Sn6–O9", "group": "OH", "length_ang": 2.044, "bond_order": 0.55, "charge": -0.88, "hydrogen_bonds_accepted": 1, "angle_from_the_leaving_atom": 91}, {"atoms": "Sn6–Cl10", "group": "Cl", "length_ang": 3.299, "bond_order": 0.14, "charge": -0.76, "hydrogen_bonds_accepted": 2, "angle_from_the_leaving_atom": 69}, {"atoms": "Sn6–O11", "group": "OH", "length_ang": 2.03, "bond_order": 0.62, "charge": -0.96, "hydrogen_bonds_accepted": 0, "angle_from_the_leaving_atom": 174}]}, {"point": "intermediate 1", "what": "an intermediate with the bond whole, and a new group other than water on the metal", "molecules": "GaSnH₁₂O₉Cl + H₂O", "free_energy_at_25_C_kJ_per_mol": {"ωB97M-V": -118.4, "PBE0-D3(BJ)": -101.6, "r²SCAN-D4": -120.6, "LC-ωPBE-D3(BJ)": -110.2, "ωB97M-V in C-PCM": -134.3}, "energy_without_thermal_terms_by_ωB97M-V_kJ_per_mol": -192.2, "centre": "Sn6", "centre's_charge": 1.84, "centre's_neighbours": [{"atoms": "Sn6–O5", "group": "OH(Ga), which leaves", "length_ang": 2.168, "bond_order": 0.37, "charge": -0.83, "hydrogen_bonds_accepted": 0}, {"atoms": "Sn6–O7", "group": "OH", "length_ang": 2.032, "bond_order": 0.6, "charge": -0.96, "hydrogen_bonds_accepted": 0, "angle_from_the_leaving_atom": 172}, {"atoms": "Sn6–O8", "group": "OH₂", "length_ang": 2.225, "bond_order": 0.32, "charge": -0.73, "hydrogen_bonds_accepted": 0, "angle_from_the_leaving_atom": 86}, {"atoms": "Sn6–O9", "group": "OH", "length_ang": 2.046, "bond_order": 0.54, "charge": -0.89, "hydrogen_bonds_accepted": 1, "angle_from_the_leaving_atom": 83}, {"atoms": "Sn6–Cl10", "group": "Cl", "length_ang": 2.453, "bond_order": 0.63, "charge": -0.53, "hydrogen_bonds_accepted": 0, "angle_from_the_leaving_atom": 89}, {"atoms": "Sn6–O11", "group": "OH", "length_ang": 2.05, "bond_order": 0.55, "charge": -0.9, "hydrogen_bonds_accepted": 1, "angle_from_the_leaving_atom": 88}]}, {"point": "saddle 2", "what": "Between the two ends of its descents, Sn6–O5 breaks.", "unstable_mode_per_cm": "100i", "that_mode_mostly_changes": ["O5–Sn6"], "free_energy_at_25_C_kJ_per_mol": {"ωB97M-V": -65.3, "PBE0-D3(BJ)": -54.0, "r²SCAN-D4": -69.6, "LC-ωPBE-D3(BJ)": -56.7, "ωB97M-V in C-PCM": -79.5}, "energy_without_thermal_terms_by_ωB97M-V_kJ_per_mol": -141.2, "centre": "Sn6", "centre's_charge": 1.85, "centre's_neighbours": [{"atoms": "Sn6–O5", "group": "OH(Ga), which leaves", "length_ang": 3.035, "bond_order": 0.06, "charge": -0.89, "hydrogen_bonds_accepted": 1}, {"atoms": "Sn6–O7", "group": "OH₂", "length_ang": 2.177, "bond_order": 0.36, "charge": -0.74, "hydrogen_bonds_accepted": 0, "angle_from_the_leaving_atom": 89}, {"atoms": "Sn6–O8", "group": "OH", "length_ang": 2.018, "bond_order": 0.6, "charge": -0.87, "hydrogen_bonds_accepted": 1, "angle_from_the_leaving_atom": 77}, {"atoms": "Sn6–O9", "group": "OH", "length_ang": 1.996, "bond_order": 0.67, "charge": -0.93, "hydrogen_bonds_accepted": 0, "angle_from_the_leaving_atom": 167}, {"atoms": "Sn6–Cl10", "group": "Cl", "length_ang": 2.454, "bond_order": 0.65, "charge": -0.51, "hydrogen_bonds_accepted": 0, "angle_from_the_leaving_atom": 89}, {"atoms": "Sn6–O13", "group": "OH", "length_ang": 2.003, "bond_order": 0.64, "charge": -0.89, "hydrogen_bonds_accepted": 1, "angle_from_the_leaving_atom": 60}]}, {"point": "the products' complex", "molecules": "SnH₈O₅Cl⁺ + GaH₄O₄⁻ + H₂O", "free_energy_at_25_C_kJ_per_mol": {"ωB97M-V": -94.2, "PBE0-D3(BJ)": -88.5, "r²SCAN-D4": -101.6, "LC-ωPBE-D3(BJ)": -94.8, "ωB97M-V in C-PCM": -110.1}, "energy_without_thermal_terms_by_ωB97M-V_kJ_per_mol": -155.1, "centre": "Sn6", "centre's_charge": 1.85, "centre's_neighbours": [{"atoms": "Sn6–O5", "group": "OH(Ga), which leaves", "length_ang": 4.084, "bond_order": 0, "charge": -0.85, "hydrogen_bonds_accepted": 1}, {"atoms": "Sn6–O7", "group": "OH", "length_ang": 2.035, "bond_order": 0.58, "charge": -0.91, "hydrogen_bonds_accepted": 1}, {"atoms": "Sn6–O8", "group": "OH₂", "length_ang": 2.153, "bond_order": 0.37, "charge": -0.74, "hydrogen_bonds_accepted": 0}, {"atoms": "Sn6–O9", "group": "OH", "length_ang": 2.019, "bond_order": 0.61, "charge": -0.95, "hydrogen_bonds_accepted": 0}, {"atoms": "Sn6–Cl10", "group": "Cl", "length_ang": 2.437, "bond_order": 0.66, "charge": -0.51, "hydrogen_bonds_accepted": 0}, {"atoms": "Sn6–O11", "group": "OH₂", "length_ang": 2.143, "bond_order": 0.4, "charge": -0.74, "hydrogen_bonds_accepted": 0}, {"atoms": "Sn6–O12", "group": "OH₂", "length_ang": 2.161, "bond_order": 0.38, "charge": -0.74, "hydrogen_bonds_accepted": 0}]}], "barrier": {"at_25_C_kJ_per_mol": {"ωB97M-V": 53.1, "PBE0-D3(BJ)": 47.6, "r²SCAN-D4": 51.0, "LC-ωPBE-D3(BJ)": 53.5, "ωB97M-V in C-PCM": 54.8}, "range_over_the_methods_kJ_per_mol": 7.2, "that_range_as_percent_of_ωB97M-V's_barrier": 14, "by_ωB97M-V_it_runs": "from intermediate 1 to saddle 2", "its_parts_by_ωB97M-V_kJ_per_mol": {"energy_in_a_vacuum": 40.2, "the_continuum": 10.8, "zero_point_energy": 0.3, "thermal_enthalpy": -2.4, "minus_T_times_entropy": 4.3}, "the_same_rise_by_the_structures'_B3LYP-D4_kJ_per_mol": 49.1}, "rates": [{"celsius": 25, "barrier_by_ωB97M-V_kJ_per_mol": 53.1, "log10_of_the_rate_per_second_with_1_mol_per_L_of_etchant_with_its_parts_together": {"ωB97M-V": 3.5, "PBE0-D3(BJ)": 4.4, "r²SCAN-D4": 3.9, "LC-ωPBE-D3(BJ)": 3.4, "ωB97M-V in C-PCM": 3.2}}, {"celsius": 80, "barrier_by_ωB97M-V_kJ_per_mol": 53.9, "log10_of_the_rate_per_second_with_1_mol_per_L_of_etchant_with_its_parts_together": {"ωB97M-V": 4.9, "PBE0-D3(BJ)": 5.7, "r²SCAN-D4": 5.2, "LC-ωPBE-D3(BJ)": 4.8, "ωB97M-V in C-PCM": 4.6}}], "net_reaction": {"about": "That bond's reaction with the neutral reagent, between separate molecules in the continuum with no explicit water, each at 1 mol/L but for water, which is pure. Against eight measured equilibria, ωB97M-V's net reactions are 28 kJ/mol (109%) too favourable for the four in which HF replaces a borate's OH, and 6 (47%) off on average for the rest.", "smiles": "Cl + [OH][Ga]([OH])(<-[OH2])[O][Sn]([OH])([OH])[OH] >> [OH][Ga]([OH])([OH])<-[OH2] + [OH][Sn]([OH])([OH])[Cl]", "free_energy_at_25_C_kJ_per_mol": {"ωB97M-V": -56.3, "PBE0-D3(BJ)": -58.2, "r²SCAN-D4": -53.5, "LC-ωPBE-D3(BJ)": -52.5, "CCSD(T)": -53.6, "ωB97M-V in C-PCM": -47.3}, "energy_without_thermal_terms_by_ωB97M-V_kJ_per_mol": -40.6}, "other_saddles_or_held_points": {"about": "These are the structures' own B3LYP-D4 energies, with no thermal terms, above the reactants' complex. None is on the paths above.", "list": [{"between": ["intermediate 1", "an intermediate with the bond whole, and a new group other than water on the metal"], "is_a_saddle": true, "energy_kJ_per_mol": 26.2, "changing_bonds_ang": ["O–H 1.15", "O–H 1.09", "O–H 1.29", "O–H 1.38"]}, {"between": ["the products' complex", "an intermediate with the bond whole, and a new group other than water on the metal"], "is_a_saddle": true, "energy_kJ_per_mol": 31.5, "changing_bonds_ang": ["O–H 1.20", "O–Sn 2.68", "O–H 1.22"]}, {"between": ["intermediate 1", "an intermediate with the bond whole, and a new group other than water on the metal"], "is_a_saddle": true, "energy_kJ_per_mol": 34.7, "changing_bonds_ang": ["O–Sn 2.36", "O–H 1.23", "O–H 1.59", "O–H 1.02", "O–H 1.20"]}, {"between": ["the reactants' complex", "an intermediate with the bond whole, and a new group other than water on the metal"], "is_a_saddle": true, "energy_kJ_per_mol": 54.4, "changing_bonds_ang": ["Sn–Cl 3.15"]}]}, "starts_in_the_search": 10902, "series": ["Sn(OH)₃ bound to a metal through O, in which what changes is the group that leaves", "Sn(OH)₃–OGa(OH)₂(H₂O) with each etchant"], "structures_ang": {"the separate cluster": ["O -2.381 1.336 1.273", "Ga -0.571 1.055 1.256", "O 0.352 1.972 2.545", "O -0.323 -0.885 1.705", "O 0.093 1.187 -0.459", "Sn 0.499 -0.240 -1.719", "O -0.702 -0.440 -3.279", "O 2.225 -0.021 -2.659", "O 0.503 -1.881 -0.553", "H -2.714 1.474 2.173", "H 1.310 1.914 2.405", "H 0.316 -1.042 2.421", "H -0.012 -1.418 0.903", "H -1.635 -0.501 -3.011", "H 2.954 0.146 -2.037", "H 0.086 -2.656 -0.966"], "the reactants' complex": ["O 3.184 1.830 -0.425", "Ga 1.518 1.095 -0.625", "O 0.552 2.711 0.307", "O 0.265 1.239 -2.002", "O 0.787 -0.083 0.731", "Sn -0.724 -1.560 0.437", "O 0.015 -2.739 1.888", "O -1.648 -0.082 -0.917", "O -2.384 -2.683 0.290", "Cl -2.495 2.350 0.834", "O 2.343 -0.572 -1.533", "O -1.695 -0.315 2.043", "O 0.391 -2.232 -1.132", "H -2.010 0.591 1.756", "H 0.941 2.972 1.158", "H 0.668 0.371 1.581", "H 0.579 0.817 -2.816", "H 0.836 -2.375 2.252", "H -2.120 0.647 -0.439", "H -2.994 -2.315 -0.368", "H 1.654 -1.314 -1.459", "H 3.147 2.714 -0.031", "H 3.149 -0.894 -1.098", "H -2.457 -0.753 2.460", "H -0.932 0.418 -1.459", "H -0.150 -2.434 -1.912", "H -0.422 2.596 0.479"], "saddle 1": ["O -0.401 3.158 -0.987", "Ga 0.024 1.515 -0.229", "O -1.570 1.387 1.053", "O -1.126 0.582 -1.620", "O 0.600 -0.129 0.668", "Sn -0.216 -2.111 0.624", "O 1.130 -2.636 2.017", "O -1.808 -1.190 1.481", "O -0.650 -1.913 -1.364", "Cl 2.441 -1.864 -1.315", "O -0.811 -4.052 0.648", "O 1.230 2.441 1.232", "O 1.723 1.202 -1.419", "H 0.202 3.867 -0.727", "H -1.791 0.418 1.244", "H -0.983 -0.431 -1.616", "H -0.944 0.893 -2.521", "H 1.676 -1.886 2.300", "H -2.637 -1.684 1.386", "H 0.214 -2.009 -1.818", "H -2.378 1.798 0.703", "H 1.568 -0.197 0.679", "H -1.358 -4.239 -0.131", "H 0.947 3.336 1.486", "H 1.300 1.937 2.061", "H 1.645 1.562 -2.318", "H 1.974 0.245 -1.517"], "intermediate 1": ["O -0.658 1.665 -3.220", "Ga -0.253 1.183 -1.494", "O 2.835 -0.730 -0.053", "O -2.203 1.630 -0.939", "O -0.514 -0.593 -0.792", "Sn -0.864 -1.198 1.260", "O -1.219 -1.501 3.238", "O 0.368 0.565 1.829", "O -2.432 0.109 1.123", "Cl -2.110 -3.138 0.423", "O 0.951 -2.149 1.207", "O 0.398 2.257 -0.103", "O 1.677 0.590 -1.990", "H 0.082 1.485 -3.817", "H 2.152 -1.299 0.403", "H -2.406 1.089 -0.102", "H -2.858 1.370 -1.606", "H -0.658 -2.217 3.574", "H 1.284 0.327 2.049", "H -2.628 0.520 1.980", "H 3.517 -1.342 -0.367", "H 0.073 -1.239 -1.216", "H 0.863 -3.059 0.879", "H -0.226 2.963 0.125", "H 0.422 1.292 1.105", "H 2.155 0.089 -1.250", "H 2.254 1.329 -2.242"], "saddle 2": ["O 2.575 -0.168 -2.702", "Ga 1.239 -0.118 -1.431", "O 1.389 1.978 -1.326", "O -0.562 0.115 -1.946", "O 1.597 -0.179 0.403", "Sn -0.802 1.000 1.840", "O -1.975 0.710 0.030", "O -0.112 2.566 0.771", "O -2.558 1.369 2.714", "Cl 0.646 1.560 3.740", "O -1.313 -2.608 -0.054", "O 0.905 -2.201 -1.450", "O -0.441 -0.969 1.925", "H 2.706 -1.068 -3.035", "H 0.803 2.276 -0.567", "H 1.633 -2.707 -1.056", "H -2.642 0.009 0.127", "H -1.403 0.455 -0.823", "H -0.935 -0.687 -2.343", "H -2.455 1.557 3.661", "H 0.448 3.127 1.333", "H -1.124 -2.021 0.723", "H 0.081 -2.436 -0.921", "H -1.429 -3.496 0.315", "H 2.211 0.515 0.684", "H 1.064 2.432 -2.119", "H 0.453 -1.012 1.508"], "the products' complex": ["O 0.151 -0.901 -2.215", "Ga 0.647 0.896 -2.413", "O 1.341 1.361 -4.050", "O 1.892 1.210 -1.061", "O -0.899 1.829 -1.893", "Sn -0.868 -0.096 1.709", "O -0.424 -1.897 2.544", "O -1.175 -1.196 -0.116", "O -2.860 -0.237 2.004", "Cl -0.349 1.287 3.648", "O 1.171 0.025 1.059", "O -1.159 1.721 0.577", "O 1.864 -2.548 1.231", "H 0.891 -1.523 -2.290", "H 0.682 1.274 -4.756", "H 1.439 0.544 0.203", "H 2.108 2.146 -0.934", "H -0.327 -1.831 3.508", "H -0.585 -1.079 -0.980", "H -3.287 0.628 1.904", "H -2.105 -1.216 -0.396", "H -1.698 1.554 -2.366", "H 1.597 -0.878 1.030", "H -0.651 2.482 0.908", "H -1.074 1.734 -0.486", "H 2.611 -2.752 1.814", "H 1.066 -2.538 1.818"]}, "run_times": ["search by a learned potential (OrbMol-v2) plus a model of solvation (27 atoms): 1,038 s on 32 vCPUs (AMD EPYC).", "convergence of saddles, with the descents to their ends, by B3LYP-D4 in C-PCM water, in PySCF, 10 runs (27 atoms): 446 to 1,662 s each on 16 vCPUs (AMD EPYC, Intel Xeon).", "relaxation of the lowest candidates by B3LYP-D4 in C-PCM water, in PySCF, 6 runs (27 atoms): 215 to 771 s each on 16 vCPUs (AMD EPYC, Intel Xeon).", "search by a learned potential (OrbMol-v2) plus a model of solvation, 6 runs (11 to 27 atoms): 124 to 1,879 s each on 16 vCPUs (AMD EPYC, Intel Xeon).", "vibrations by B3LYP-D4 in C-PCM water, in PySCF, 8 runs (27 atoms): 660 to 1,164 s each on 32 vCPUs (AMD EPYC, Intel Xeon).", "def2-TZVPD single points in PySCF, in four functionals in SMD water, and in ωB97M-V also in C-PCM and a vacuum, 14 runs (27 atoms): 668 to 1,079 s each on 8 vCPUs (AMD EPYC, Intel Xeon).", "relaxation of the lowest candidates by B3LYP-D4 in C-PCM water, in PySCF (16 atoms): 330 s on 8 vCPUs (AMD EPYC).", "vibrations by B3LYP-D4 in C-PCM water, in PySCF (16 atoms): 358 s on 16 vCPUs (Intel Xeon).", "relaxation of the lowest candidates by B3LYP-D4 in C-PCM water, in PySCF, 4 runs (2 to 11 atoms): 16 to 324 s each on 4 vCPUs (AMD EPYC, Intel Xeon).", "vibrations by B3LYP-D4 in C-PCM water, in PySCF, 4 runs (2 to 11 atoms): 7 to 170 s each on 4 vCPUs (AMD EPYC).", "search by a learned potential (OrbMol-v2) plus a model of solvation, 3 runs (2 to 10 atoms): 9 to 220 s each on 4 vCPUs (AMD EPYC).", "def2-TZVPD single points in PySCF, in four functionals in SMD water, and in ωB97M-V also in C-PCM and a vacuum, 5 runs (2 to 16 atoms): 9 to 539 s each on 4 vCPUs (AMD EPYC)."]}